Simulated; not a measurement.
{"formula": "AgGaSe2", "space_group": "I-42d", "property": "orbital make-up of the electronic states", "method": {"name": "r²SCAN+rVV10, with Löwdin's projections of the states", "program": "our DFT code", "known_error": "In our tests on 61 crystals, our DFT code and VASP agreed within 0.05 eV on a centre and 1 point on a share nine times in ten, but another choice of orbitals often changes a share by 10 to 60% of itself, and typically moves a centre by 0.1 eV, or by 0.3 for an early metal's d and 0.7 for a metal's p."}, "notes": ["Our DFT code projects the states on free atoms' orbitals, made orthogonal by Löwdin's method, and our own script averages over energy, so counts and shares are approximate.", "A shell's centre is the mean energy of the middle 80% of its filled states, over all its element's atoms, and its marks are the means around their 10% and 90% points. Its count includes its share of the bonds, so a formally empty shell has one too.", "Energies are from the valence-band top, and states are counted down to −12 eV, or −17 for Ga 4s, Ga 4p and Se 4p. A shell may have gaps between its marks, so its centre is a mean and needn't be a level. Weight in a distant band can pull a mark far out, and the centre too.", "The shares of the highest filled and the lowest empty state are means over any states that are degenerate with them. Those within 0.3 eV can differ, since a flatter band nearby can outweigh that state.", "These states are calculated without spin–orbit coupling, which would split Se 4p.", "The remaining notes are on the crystal's structure and ground state.", "r²SCAN+rVV10 puts Cu's and Ag's filled d levels too high, so such a compound's gap is typically 0.6 to 1.1 eV too narrow, and can close."], "caution": "Some of these results are doubtful; see the notes after them.", "structure": {"cell": {"a": 5.989, "c": 10.916}, "sites": [["Ag", "4a", 0, 0, 0], ["Ga", "4b", 0, 0, 0.5], ["Se", "8d", 0.2813, 0.25, 0.125]], "relaxed_in": "r²SCAN+rVV10", "starting_structure": "a calculated one from the Open Quantum Materials Database"}, "values": {"filled_shells": {"Ag 4d": {"electrons_per_atom": 9.8, "centre_eV": -3.29, "lower_mark_eV": -4.3, "upper_mark_eV": -1.5}, "Ga 4s": {"electrons_per_atom": 1.0, "centre_eV": -7.64, "lower_mark_eV": -13.8, "upper_mark_eV": -4.2}, "Ga 4p": {"electrons_per_atom": 1.7, "centre_eV": null, "lower_mark_eV": null, "upper_mark_eV": -1.8}, "Se 4p": {"electrons_per_atom": 4.6, "centre_eV": -3.01, "lower_mark_eV": -5.8, "upper_mark_eV": -0.7}}, "shares_within_0.3_eV_of_the_valence_band_top_percent": {"Se 4p": 71, "Ag 4d": 24, "Ga 4p": 2, "the rest": 3}, "shares_within_0.3_eV_of_the_conduction_band_bottom_percent": {"Ga 4s": 26, "Se 4p": 17, "Ag 4d": 1, "the rest": 56}, "shares_of_the_highest_filled_state_percent": {"Se 4p": 75, "Ag 4d": 22, "the rest": 2}, "shares_of_the_lowest_empty_state_percent": {"Ga 4s": 28, "Se 4p": 8, "the rest": 64}}, "ground_state": {"method": "r²SCAN+rVV10", "program": "our DFT code", "energy_above_hull_meV_per_atom": 0, "magnetic_order": "none"}, "notes_on_the_results": {"notes": ["Part of Ga 4p lies far down, among the s bands, which pull its lower mark down to −13.3 eV, and can pull its centre too, which comes out at −5.96 eV, so neither is given as a value.", "At the conduction-band bottom the band is so light that few k-points lie near it, so the shares within 0.3 eV of it may be off by 10 points.", "The rest of the states lies in shells that aren't named, such as most elements' outer s, or in no orbital, as between the atoms. At the conduction-band bottom it is so large that the named shells are a poor description. Most metals' empty p shells aren't projected on, so their neighbours' counts and shares take in part of that weight.", "The remaining notes are on the crystal's structure and ground state.", "The crystal's relaxation began in space group Cc with 8 atoms in the primitive cell, and ended within 0.03 Å of the higher symmetry of space group I-42d.", "An estimate puts this formula's other structure higher. It rests on a stored DFT result in our DFT code's r²SCAN+rVV10."]}, "run_times": {"this_property": ["Our DFT code, r²SCAN+rVV10 single point with density of states (8 atoms, 6×6×6 k-mesh, 1,210-point k-mesh for the density of states): 43 s on 16 vCPUs (AMD EPYC)."]}}